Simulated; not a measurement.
{"formula": "GdPdBi", "space_group": "F-43m", "property": "relaxed structure and ground state", "method": {"name": "vdW-DF3-opt2", "program": "VASP 6.6.1", "in_general": "The crystal is relaxed with density functional theory in VASP, a plane-wave PAW code, using vdW-DF3-opt2, a nonlocal van der Waals functional, with spin. DFT starts from a learned potential's guess (PET-MAD or PET-OMat) where that lies near the starting structure, and from the starting structure too where the guess goes far. A few collinear magnetic orders are tried wherever a moment survives, and the relaxation keeps the starting symmetry unless such an order lowers it. All this is at 0 K, for perfectly ordered crystals, without zero-point energy, spin–orbit coupling or a Hubbard U. VASP gives the energies, forces and stresses, and our own optimiser moves the atoms and the cell, with the stress corrected for the finite cutoff."}, "caution": "Some of these results are doubtful; see the notes after them.", "structure": {"cell": {"a": 6.718}, "sites": [["Gd", "4a", 0, 0, 0], ["Pd", "4c", 0.25, 0.25, 0.25], ["Bi", "4b", 0.5, 0.5, 0.5]], "relaxed_in": "vdW-DF3-opt2", "starting_structure": "a calculated one from the Materials Project", "before_relaxation": {"space_group": "F-43m", "cell": {"a": 6.736}, "sites": [["Gd", "4a", 0, 0, 0], ["Pd", "4c", 0.25, 0.25, 0.25], ["Bi", "4b", 0.5, 0.5, 0.5]]}}, "values": {"volume_Å3_per_atom": 25.27, "density_g_per_cm3": 10.35, "formation_energy_eV_per_atom": -0.945, "band_gap_eV": 0.0, "magnetic_order": "antiferromagnetic", "net_spin_moment_μB_per_formula_unit": 0.0, "largest_atomic_spin_moment_μB": 6.95}, "notes_on_the_results": {"notes": ["Relaxed GdPdBi: space group F-43m, 3 atoms in the primitive cell, 25.27 Å³ per atom, 10.35 g/cm³", "Neighbours: Gd has 4 Pd at 2.91 Å and 6 Bi at 3.36 Å. Pd has 4 Bi at 2.91 Å and 4 Gd at 2.91 Å. Bi has 4 Pd at 2.91 Å and 6 Gd at 3.36 Å.", "Formation energy: −0.945 eV per atom, from hcp Gd (space group P6_3/mmc, antiferromagnetic in vdW-DF3-opt2, unlike the real metal), fcc Pd (space group Fm-3m, ferromagnetic in vdW-DF3-opt2, unlike the real metal) and rhombohedral Bi (space group R-3m).", "Magnetism: undecided, since the lowest states are too close to rank with confidence. One has a net moment of 7.0 μB per formula unit, and the results here are for another, which is antiferromagnetic, with no net moment. Spins are opposed in half of the Gd–Gd pairs at 4.75 Å and in all at 6.72 Å. The spins form alternating (111) layers, 3.9 Å apart. The moments within atomic spheres, whose radii are about 0.4 of each atom's shortest bond and so grow with it, are Gd ±6.95 μB.", "This is the lowest state found from four collinear starts. On the structure relaxed from parallel spins, rougher runs with fewer k-points give the states these energies in meV per Gd, by the share of Gd–Gd pairs that are opposed: this order (half at 4.75 Å and all at 6.72 Å), −3.3; 2/3 at 4.75 Å and 1/3 at 6.72 Å, −1.2; parallel, 0; 2/3 at 4.75 Å and none at 6.72 Å, +0.3. With the full k-points, and relaxed only where that promised a gain, this state lies 3.6 meV per Gd below parallel spins. This order promised next to none, so its structure is the one to which the parallel start relaxed.", "Band gap (vdW-DF3-opt2): none, or under 0.05 eV, as the valence and conduction bands touch or nearly do. The density of states at the Fermi level, averaged over about 0.1 eV, is 0.02 per eV per atom."]}, "run_times": {"this_calculation": ["VASP, vdW-DF3-opt2 single point, 8 runs (spin-polarised): from 22 s (3 atoms, 4×4×4 k-mesh, light settings) to 6.0 min (6 atoms, 864 k-points) on 16 vCPUs, summing to 18 min.", "The learned potential PET-OMat, finite-difference Hessian to precondition DFT's relaxation, 2 runs (3 atoms): 8 s each on 4 vCPUs (AMD EPYC).", "VASP, vdW-DF3-opt2 relaxation, 3 runs (3 atoms, spin-polarised, 3 steps): from 95 s (7×7×7 k-mesh) to 5.0 min (11×11×11 k-mesh) on 16 vCPUs (AMD EPYC), summing to 10 min.", "VASP, vdW-DF3-opt2 single point with band energies (6 atoms, 864 k-points, bands at 383 k-points, spin-polarised): 21 min on 16 vCPUs (AMD EPYC).", "Together these used 13 vCPU-hours."]}}